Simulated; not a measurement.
{"formula": "K4P4O8N4H4·4H2O", "space_group": "P2_1/c", "property": "relaxed structure and formation energy", "method": {"name": "r²SCAN", "program": "dft", "known_error": "On oxides and halides in our tests, it missed measured formation enthalpies by 0.07 eV per atom and volumes by 1% on average. Its competing phases and elements may have used any of our builds. Put on one zero, their energies agreed within 0.13 meV per atom in nine of ten, but about one magnetic run in fifty ended in another state."}, "notes": ["The hull is built from a list of measured and predicted phases of these elements, in the same method. Most of those were relaxed by a learned potential and then loosely by DFT, which in a few left the potential's cell as it was.", "The formation energy leaves out zero-point energy, which matters with so much hydrogen, and in our tests those of compounds rich in N–H bonds lay 0.06 to 0.19 eV per atom below their measured enthalpies.", "A label such as K1 counts that element's sites, in the structure's order.", "A real form can lie above another if it is made at high pressure or temperature. DFT can also misrank two forms, as r²SCAN puts rutile above anatase, and hcp Co above bcc.", "The gap in r²SCAN is typically 20 to 30% too narrow, by our tests."], "values": {"formation_energy_eV_per_atom": -1.476, "energy_above_hull_meV_per_atom": 65, "cohesive_energy_eV_per_atom": 4.2, "band_gap_eV": 4.98, "gap_is_direct": false, "least_direct_gap_eV": 5.03, "density_g_per_cm3": 2.13, "volume_Å3_per_atom": 11.7, "magnetic_order": "none", "dimensions_of_bonding": 3, "is_polar": false, "nearest_neighbours_Å": {"O–H": 0.98, "N–H": 1.02, "P–O": 1.5, "K–O": 2.68}, "neighbours": {"K1": "7 O at 2.68 to 3.24 Å", "K2": "6 O at 2.70 to 2.89 Å and 1 N at 3.11 Å", "P1 and P2": "2 O at 1.50 to 1.51 Å (117 to 118° apart) and 2 N at 1.67 to 1.68 Å", "O1, O2, O3 and O6": "1 P at 1.50 to 1.51 Å and 2 K at 2.68 to 2.88 Å", "O4": "2 H at 0.98 and 0.99 Å (104° apart) and 2 K at 2.82 and 2.95 Å (K–O–K 83°)", "O5": "2 H at 0.98 Å (104° apart) and 3 K (1 at 2.79, 1 at 2.89 and 1 at 3.24 Å, the nearest two 84° apart)", "N1": "1 H at 1.02 Å and 2 P at 1.67 and 1.68 Å (P–N–P 133°)", "N2": "1 H at 1.03 Å, 2 P at 1.68 Å (P–N–P 130°) and 1 K at 3.11 Å", "H1 and H6": "1 N at 1.02 to 1.03 Å, facing 1 O at 1.87 to 1.95 Å (N–H···O 167 to 174°)", "H2, H4 and H5": "1 O at 0.98 Å, facing 1 O at 1.80 to 1.82 Å (O–H···O 169 to 178°)", "H3": "1 O at 0.99 Å, facing 1 O at 1.72 Å (O–H···O 174°)"}, "shortest_distances_of_other_pairs_Å": {"K–K": 3.78}, "lowest_mixture_of_other_formulas": [{"formula": "(NH4)4P2O7", "space_group": "C2/c", "share_of_atoms": 0.537, "formation_energy_eV_per_atom": -1.06, "structure_is_from": "the Materials Project"}, {"formula": "K4P2O7", "space_group": "C2", "share_of_atoms": 0.241, "formation_energy_eV_per_atom": -2.448, "structure_is_by_analogy": true}, {"formula": "KPO2NH", "space_group": "R-3", "share_of_atoms": 0.222, "formation_energy_eV_per_atom": -1.688, "structure_is_from": "the Materials Project"}], "energy_above_that_mixture_meV_per_atom": 57}, "measured": ["The calculation began from the structure of COD 2106029 (Berking and Mootz, Acta Crystallographica B 27, 740, 1971).", "Measured: volume 11.87 Å³/atom (diffraction)."], "structure": {"cell": {"a": 6.774, "b": 10.275, "c": 13.471, "beta": 116.05}, "sites": [["K", "4e", 0.1841, 0.1576, 0.434], ["K", "4e", 0.3128, 0.6765, 0.7873], ["P", "4e", 0.2515, 0.0289, 0.8162], ["P", "4e", 0.2939, 0.6234, 0.5206], ["O", "4e", 0.1097, 0.6619, 0.5496], ["O", "4e", 0.1439, 0.16, 0.7813], ["O", "4e", 0.1943, 0.5737, 0.228], ["O", "4e", 0.2678, 0.2105, 0.1431], ["O", "4e", 0.4003, 0.5343, 0.0916], ["O", "4e", 0.4138, 0.7289, 0.4929], ["N", "4e", 0.1817, 0.5188, 0.4157], ["N", "4e", 0.474, 0.5397, 0.6306], ["H", "4e", 0.0692, 0.0419, 0.9234], ["H", "4e", 0.128, 0.1878, 0.0807], ["H", "4e", 0.2235, 0.2474, 0.696], ["H", "4e", 0.3302, 0.5495, 0.1408], ["H", "4e", 0.3939, 0.619, 0.0571], ["H", "4e", 0.4077, 0.0431, 0.1464]], "relaxed_in": "r²SCAN", "before_relaxation": {"source": "a measured one from the Crystallography Open Database", "space_group": "P2_1/c", "cell": {"a": 6.786, "b": 10.371, "c": 13.527, "beta": 116.13}, "sites": [["K", "4e", 0.1792, 0.1621, 0.4326], ["K", "4e", 0.3153, 0.6772, 0.789], ["P", "4e", 0.2474, 0.0263, 0.8175], ["P", "4e", 0.2985, 0.623, 0.5223], ["O", "4e", 0.1177, 0.6612, 0.5527], ["O", "4e", 0.1379, 0.1545, 0.7814], ["O", "4e", 0.1907, 0.576, 0.2307], ["O", "4e", 0.2643, 0.2123, 0.1456], ["O", "4e", 0.3893, 0.5327, 0.0884], ["O", "4e", 0.4172, 0.7266, 0.4936], ["N", "4e", 0.182, 0.5211, 0.4176], ["N", "4e", 0.4791, 0.5384, 0.6302], ["H", "4e", 0.104, 0.027, 0.927], ["H", "4e", 0.156, 0.184, 0.093], ["H", "4e", 0.225, 0.242, 0.685], ["H", "4e", 0.316, 0.542, 0.124], ["H", "4e", 0.338, 0.594, 0.053], ["H", "4e", 0.421, 0.044, 0.14]]}}, "notes_on_the_results": {"notes": ["DFT reaches this structure both by itself and after a learned potential has taken the relaxation's first steps. No distortion of lower symmetry was looked for, except any that an order of spins or orbitals brings, so the crystal may be unstable against one.", "Through its 2 O and 2 N, each P shares corners with 2 P (P–N–P 130 to 133°). That count leaves out K.", "The formation energy is relative to bcc K, black P (measured enthalpies usually start from red P or else from white P, which lies higher), O₂ molecules, N₂ molecules and H₂ molecules.", "The crystal lies 65 meV per atom above another structure of this formula, one from the Materials Project in space group P2_1/c too but with its atoms arranged differently. That structure has a formation energy of −1.541 eV per atom and 12.1 Å³ per atom, and is listed with 36 atoms in its primitive cell. On its own mesh of k-points, that structure's gap is 5.4 eV in r²SCAN.", "The relaxed crystal is itself among the listed phases, one from the Materials Project, and the Materials Project or the COD lists a sample in its space group.", "No moments survive from a start with parallel spins.", "The band gap is indirect, from the zone-boundary point k = (0.5, 0, 0) to Γ. The least direct gap lies at Γ. Here k is in the reciprocal axes of the conventional cell."]}, "run_times": {"relaxation_and_ground_state": ["The learned potential PET-MAD, first guess at the structure, which DFT may not use (72 atoms): 26 s on 4 vCPUs (AMD EPYC).", "r²SCAN single point, 3 runs (72 atoms): from 10 s (12 k-points, spin-polarised) to 33 s (54 k-points) on 16 vCPUs, summing to 68 s.", "r²SCAN relaxation, 2 runs (72 atoms, 12 k-points): 32 s (6 steps) and 49 s (9 steps) on 16 vCPUs (Intel Xeon).", "r²SCAN single point with band energies, 2 runs (72 atoms, 12 k-points): 23 s (bands at 20 k-points) and 46 s (bands at 56 k-points) on 16 vCPUs (Intel Xeon).", "Together these used 60 vCPU-minutes."]}}